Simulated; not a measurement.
{"material": "rock-salt SrO with 4 Ba for Sr in 16 formula units, with its cations in a quasi-random order, stress-free", "wanted": "its energy against competing phases", "series": ["rock-salt MO with 4 Ba for M in 16 formula units, with its cations in a quasi-random order, stress-free: M changes", "rock-salt SrO with 4 M for Sr in 16 formula units, with its cations in a quasi-random order, stress-free: M changes", "rock-salt SrO with n times 1 Ba for Sr, with its cations in a quasi-random order, stress-free: the share changes"], "method": "Plane-wave PAW DFT in VASP 6.6.1 (a patched build, r10), at 0 K and without spin, in a neutral periodic cell, Sr₁₂Ba₄O₁₆. It has a cutoff of 600 eV, mostly the GW potentials, a correction for Pulay stress, and 16 k-points, moved a quarter of a step off Γ. Its cations' order is the one in that cell whose pair correlations are nearest to a random alloy's. The learned potential PET-MAD searched for distortions from 34 shaken starts, and PBEsol relaxed its lowest minimum. As the cell repeats, its added Ba atoms form endless rows of sites under 4 Å apart. Each functional relaxed the atoms and the lattice itself, and went on downhill wherever a vibration at Γ was unstable, alone or with a strain, whose stiffness was taken from the learned potential. So only distortions with this cell's period were tried. Each other phase has its own search and relaxations, in a cell and on a k-mesh of its own. HSE06's energies are for the r²SCAN+rVV10 structures, as PBEsol's on a fine k-mesh plus the hybrid's change from it on a coarse one.", "definitions": "A formula unit is that of the undoped host, SrO, with its share of any added or missing atoms. Energies have no zero-point or thermal part, and no surfaces. A cell's framework is the bonds of the cations on Sr's sites, up to 1.3 times each one's mean length. The cell counts as its phase while it keeps most of the ideal framework's bonds, gains few others, and keeps roughly its shape, so it may be tilted, distorted, or rebuilt around a dopant. Coordinations are Hoppe's effective ones. Other compounds of these elements, which weren't tried, may lie lower.", "known_errors": ["Against measurements, where the first method is judged by marks that were set beforehand.", "Whether (Be,Mg)O films grow as rock salt or as wurtzite, in r²SCAN+rVV10, PBEsol, the LDA and HSE06: it's right in 2, 2, 2 and 2 of 2 (mark 100%). That passes.", "No energy of splitting has a check against measurements.", "In four cases, finer k-meshes moved these energies by up to 1.5 meV per formula unit (6% of that difference), and HSE06's by up to 4 meV (1% of that one).", "A doped cell is one arrangement, and not an average over them. So the arrangement, and the cell's shape, can decide the sign of a change, and of a trend with the share.", "The learned potential slightly favours polar forms. Of the first 135 cells that were searched again from another seed, two ended lower, by 1 and 4 meV per formula unit. "], "a_formula_unit_could_split_into": {"rock-salt SrO": 0.75, "rock-salt BaO": 0.25}, "its energy over the compounds into which it could split, in meV per formula unit": {"r²SCAN+rVV10": 44.7, "PBEsol": 39.0, "LDA": 42.7, "HSE06": 43.0, "methods_agree_on_the_sign": "yes"}, "each_phase_in_r²SCAN+rVV10": {"rock-salt": {"space_group": "P1", "a_b_c_A": [5.242, 5.241, 5.244], "volume_per_formula_unit_A3": 36.02, "mean_bond_A_and_coordination": {"Ba": [2.686, 6.0], "Sr": [2.596, 6.0]}, "framework's_bonds": {"ideal": 96, "lost": 0, "new": 0}, "largest_shift_from_an_ideal_site_A": 0.16, "HSE06_gap_eV": 3.97}, "rock-salt SrO": {"space_group": "Fm-3m", "a_b_c_A": [5.142, 5.142, 5.142], "volume_per_formula_unit_A3": 33.99, "mean_bond_A_and_coordination": {"Sr": [2.571, 6.0]}, "framework's_bonds": {"ideal": 48, "lost": 0, "new": 0}, "largest_shift_from_an_ideal_site_A": 0.0, "HSE06_gap_eV": 4.81}, "rock-salt BaO": {"space_group": "Fm-3m", "a_b_c_A": [5.521, 5.521, 5.521], "volume_per_formula_unit_A3": 42.08, "mean_bond_A_and_coordination": {"Ba": [2.761, 6.0]}, "framework's_bonds": {"ideal": 48, "lost": 0, "new": 0}, "largest_shift_from_an_ideal_site_A": 0.0, "HSE06_gap_eV": 3.31}}, "run_times": ["a search with the learned potential PET-MAD, 3 runs (16 to 32 atoms): 40 to 59 s each on 16 vCPUs (AMD EPYC, Intel Xeon).", "PBEsol relaxation in VASP, 2 runs (32 atoms): 299 to 422 s each on 32 vCPUs (Intel Xeon).", "PBEsol forces on displaced atoms in VASP, 14 runs (32 atoms): 1,301 to 3,113 s each on 32 vCPUs (AMD EPYC, Intel Xeon).", "r²SCAN+rVV10 relaxation in VASP (32 atoms): 1,330 s on 32 vCPUs (AMD EPYC).", "PBEsol permittivity and Born charges by perturbation theory in VASP, 2 runs (32 atoms): 1,877 to 2,610 s each on 32 vCPUs (AMD EPYC).", "r²SCAN+rVV10 forces on displaced atoms in VASP, 9 runs (32 atoms): 791 to 2,217 s each on 32 vCPUs (AMD EPYC, Intel Xeon).", "r²SCAN+rVV10 relaxation under constant forces in VASP, 2 runs (32 atoms): 1,278 to 2,189 s each on 32 vCPUs (AMD EPYC).", "r²SCAN+rVV10 levels on a fine mesh in VASP (32 atoms): 539 s on 32 vCPUs (AMD EPYC).", "PBEsol relaxation under constant forces in VASP, 2 runs (32 atoms): 467 to 761 s each on 32 vCPUs (AMD EPYC, Intel Xeon).", "PBEsol levels on a fine mesh in VASP, 2 runs (32 atoms): 656 to 704 s each on 32 vCPUs (AMD EPYC).", "LDA relaxation in VASP, 2 runs (32 atoms): 410 to 1,547 s each on 32 vCPUs (AMD EPYC).", "LDA forces on displaced atoms in VASP, 3 runs (32 atoms): 597 to 1,911 s each on 32 vCPUs (AMD EPYC).", "LDA permittivity and Born charges by perturbation theory in VASP (32 atoms): 1,733 s on 32 vCPUs (AMD EPYC).", "LDA relaxation under constant forces in VASP, 2 runs (32 atoms): 824 to 1,207 s each on 32 vCPUs (AMD EPYC).", "LDA levels on a fine mesh in VASP (32 atoms): 727 s on 32 vCPUs (AMD EPYC).", "HSE06 single point in VASP, 3 runs (16 to 32 atoms): 338 to 2,283 s each on 32 vCPUs (AMD EPYC).", "dielectric-dependent hybrid single point in VASP (32 atoms): 2,708 s on 32 vCPUs (AMD EPYC).", "PBEsol relaxation in VASP, 4 runs (16 atoms): 122 to 214 s each on 16 vCPUs (AMD EPYC).", "PBEsol forces on displaced atoms in VASP, 2 runs (16 atoms): 356 to 486 s each on 16 vCPUs (AMD EPYC).", "r²SCAN+rVV10 relaxation in VASP, 2 runs (16 atoms): 925 to 1,218 s each on 16 vCPUs (AMD EPYC).", "PBEsol permittivity and Born charges by perturbation theory in VASP, 2 runs (16 atoms): 752 to 1,070 s each on 16 vCPUs (AMD EPYC).", "r²SCAN+rVV10 forces on displaced atoms in VASP, 3 runs (16 atoms): 663 to 1,448 s each on 16 vCPUs (AMD EPYC).", "LDA relaxation in VASP, 2 runs (16 atoms): 287 to 299 s each on 16 vCPUs (AMD EPYC).", "LDA forces on displaced atoms in VASP, 2 runs (16 atoms): 158 to 439 s each on 16 vCPUs (AMD EPYC, Intel Xeon).", "PBEsol levels on a fine mesh in VASP, 2 runs (16 atoms): 141 to 188 s each on 16 vCPUs (AMD EPYC, Intel Xeon)."]}